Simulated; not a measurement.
{"material": "CoAl(110) on Al-ended AlB₂(10−14) (aluminium diboride structure)", "family": "metal films on borides", "design": {"metal": "CoAl(110)", "substrate": "AlB2(10-14):Al"}, "interface": "CoAl(110) on Al-ended AlB₂(10−14) (aluminium diboride structure)", "metal_structure": "caesium chloride", "model": "A clean film on a clean face, at 0 K. It is strained to a common cell with at least six of its atoms to a layer, and never to a smaller one or a multiple of that, even where the two lattices match, so it usually meets the face at many different sites. The work of adhesion is the work to part them, or twice the metal's surface energy if that is less. The contact angle follows from it by the Young–Dupré equation.", "method": "r²SCAN+rVV10 with PAW at 450 eV, in the DFT code. The learned potential PET-MAD searched for the face's reconstruction and the film's placing, and DFT relaxed the lowest that it found, with the ceramic's lower half held and the film's outer layers rigid. There is no dipole correction. Each material's crystal and surface energy, and an insulator's band edges, were calculated once beforehand, and aren't among this design's timed runs.", "check_against_measurements": {"summary": "The work of adhesion was compared with published wetting, mostly read at second hand (Samsonov 1973, Passerone 2006 and 2007, and others). Nearly all is of liquid drops, whose works were divided by 0.78, the median ratio of the liquids' measured tensions to the calculated surface energies. On 18 pairs, changes were 1.21 J/m² off, against 1.36 for predicting none. All 18 were calculated to wet fully, though 13 were measured at over 90°, perhaps on oxidised faces. Each value is then twice the metal's surface energy, whatever the substrate. With one disputed pair, Cu on TiB₂, the method is no better than predicting no change. The height is unchecked. Those pairs are all on TiB₂, ZrB₂ and HfB₂, so the other borides are unchecked, as are films of Sb, Bi and compounds.", "properties": {"work of adhesion": {"bar": "missed, with an error in a change of 1.21 J/m² where at most 0.45 was allowed, and 55% of signs right where 80% were needed", "least_change_taken_as_resolved": "1.3 J/m²"}}}, "known_limit": "The work to part is the strained film's, while the metal's surface energy is the unstrained one. The contact angle, the cap on the work of adhesion and any interface energy therefore mix the two, and may be biased where the strain changes the film's area by over 5%, as it does in this cell. The size of that bias wasn't calculated.", "warnings": ["This face's ending names its highest atoms, or an ionic crystal's highest cation, which needn't make up its whole outer plane.", "The film is perfectly ordered, and none of its elements is let gather at a face. Its contact angle is only formal."], "work_of_adhesion_J_per_m2": 3.1, "work_to_part_J_per_m2": 3.1, "work_to_part_before_sides_relax_J_per_m2": 3.9, "work_to_part_by_PET_MAD_J_per_m2": 2.93, "given_back_as_sides_relax_J_per_m2": {"film": 0.46, "ceramic": 0.33}, "contact_angle_degrees": 81, "metal_surface_energy_J_per_m2": 2.67, "ceramic_surface_energy_mean_of_both_faces_J_per_m2": 1.82, "first_layer_above_highest_ceramic_atom_angstrom": 1.73, "first_layer_to_nearest_ceramic_atom": {"Al–B": {"least_angstrom": 2.14, "mean_angstrom": 3.0, "film_atoms": 11, "film_atoms_near_the_least": 4, "near_means_within_angstrom": 0.35}, "Al–Al": {"least_angstrom": 2.34, "mean_angstrom": 2.83, "film_atoms": 11, "film_atoms_near_the_least": 6, "near_means_within_angstrom": 0.35}, "Co–B": {"least_angstrom": 2.03, "mean_angstrom": 2.9, "film_atoms": 11, "film_atoms_near_the_least": 4, "near_means_within_angstrom": 0.35}, "Co–Al": {"least_angstrom": 2.22, "mean_angstrom": 2.62, "film_atoms": 11, "film_atoms_near_the_least": 8, "near_means_within_angstrom": 0.35}}, "in_the_top_angstrom_of_a_cell_of_the_bare_face": "2 Al and 2 B", "area_angstrom2": 130.2, "film_principal_strains": [0.0437, 0.0096], "angle_as_laid_between_film_shortest_in_plane_bond_and_face_shortest_repeat_degrees": 11.4, "k_mesh": [3, 3, 1], "crystals": ["AlB₂ is indexed in P6/mmm, with a = 2.994 Å, c = 3.259 Å, as DFT relaxed it. It started from the Materials Project's entry mp-944, which PET-MAD relaxed first.", "CoAl is indexed in Pm-3m, with a = 2.818 Å, as DFT relaxed it. It started from the Materials Project's entry mp-284, which PET-MAD relaxed first."], "structure_relaxed_by_PET_MAD": {"cell_angstrom": [[5.777, -10.488, 0.0], [12.41, 0.0, 0.0], [0.0, 0.0, 26.563]], "elements": ["B", "B", "B", "B", "B", "B", "B", "B", "Al", "Al", "Al", "Al", "B", "B", "B", "B", "B", "B", "B", "B", "Al", "Al", "Al", "Al", "B", "B", "B", "B", "B", "B", "B", "B", "Al", "Al", "Al", "Al", "B", "B", "B", "B", "B", "B", "B", "B", "Al", "Al", "Al", "Al", "B", "B", "B", "B", "B", "B", "B", "B", "Al", "Al", "Al", "Al", "B", "B", "B", "B", "B", "B", "B", "B", "Al", "Al", "Al", "Al", "B", "B", "B", "B", "B", "B", "B", "B", "Al", "Al", "Al", "Al", "B", "B", "B", "B", "B", "B", "B", "B", "Al", "Al", "Al", "Al", "B", "B", "B", "B", "B", "B", "B", "B", "Al", "Al", "Al", "Al", "B", "B", "B", "B", "B", "B", "B", "B", "Al", "Al", "Al", "Al", "B", "B", "B", "B", "B", "B", "B", "B", "Al", "Al", "Al", "Al", "Al", "Al", "Al", "Al", "Al", "Al", "Al", "Al", "Al", "Al", "Al", "Co", "Co", "Co", "Co", "Co", "Co", "Co", "Co", "Co", "Co", "Co", "Al", "Al", "Al", "Al", "Al", "Al", "Al", "Al", "Al", "Al", "Al", "Co", "Co", "Co", "Co", "Co", "Co", "Co", "Co", "Co", "Co", "Co", "Al", "Al", "Al", "Al", "Al", "Al", "Al", "Al", "Al", "Al", "Al", "Co", "Co", "Co", "Co", "Co", "Co", "Co", "Co", "Co", "Co", "Co", "Al", "Al", "Al", "Al", "Al", "Al", "Al", "Al", "Al", "Al", "Al", "Co", "Co", "Co", "Co", "Co", "Co", "Co", "Co", "Co", "Co", "Co"], "positions_angstrom": [[14.884, -8.887, 5.5], [13.44, -6.265, 5.5], [11.996, -3.642, 5.5], [10.552, -1.02, 5.5], [14.822, -7.213, 5.593], [13.378, -4.591, 5.593], [11.933, -1.969, 5.593], [16.266, -9.835, 5.593], [5.706, -0.274, 5.824], [10.038, -8.14, 5.824], [8.594, -5.518, 5.824], [7.15, -2.896, 5.824], [1.026, -1.142, 6.111], [5.359, -9.008, 6.111], [3.915, -6.386, 6.111], [2.471, -3.764, 6.111], [2.433, -2.076, 6.35], [6.766, -9.943, 6.35], [5.321, -7.32, 6.35], [3.877, -4.698, 6.35], [12.947, -8.245, 6.282], [11.503, -5.623, 6.282], [10.059, -3.001, 6.282], [8.615, -0.379, 6.282], [3.913, -1.261, 6.819], [8.246, -9.128, 6.819], [6.802, -6.506, 6.819], [5.358, -3.884, 6.819], [9.671, -10.052, 7.11], [8.226, -7.43, 7.11], [6.782, -4.808, 7.11], [5.338, -2.186, 7.11], [15.938, -8.308, 7.319], [14.494, -5.686, 7.319], [13.049, -3.064, 7.319], [11.605, -0.442, 7.319], [11.137, -9.246, 7.637], [9.692, -6.624, 7.637], [8.248, -4.002, 7.637], [6.804, -1.379, 7.637], [12.573, -10.163, 7.9], [11.129, -7.541, 7.9], [9.684, -4.919, 7.9], [8.24, -2.297, 7.9], [2.075, -0.565, 8.029], [6.408, -8.431, 8.029], [4.964, -5.809, 8.029], [3.52, -3.187, 8.029], [14.021, -9.366, 8.394], [12.577, -6.744, 8.394], [11.133, -4.122, 8.394], [9.688, -1.499, 8.394], [14.004, -7.666, 8.673], [12.56, -5.044, 8.673], [11.116, -2.422, 8.673], [15.449, -10.288, 8.673], [4.921, -0.707, 8.899], [9.254, -8.573, 8.899], [7.81, -5.951, 8.899], [6.365, -3.329, 8.899], [15.458, -6.865, 9.158], [14.014, -4.242, 9.158], [12.57, -1.62, 9.158], [16.903, -9.487, 9.158], [1.605, -2.534, 9.417], [5.937, -10.4, 9.417], [4.493, -7.778, 9.417], [3.049, -5.156, 9.417], [12.114, -8.702, 9.734], [10.652, -6.1, 9.727], [9.232, -3.456, 9.652], [7.783, -0.83, 9.681], [3.042, -1.752, 9.96], [7.369, -9.614, 9.949], [5.924, -6.986, 9.938], [4.48, -4.368, 9.957], [3.042, -0.05, 10.173], [7.368, -7.891, 10.188], [5.92, -5.284, 10.196], [4.491, -2.658, 10.178], [15.045, -8.8, 10.409], [13.59, -6.193, 10.414], [12.142, -3.552, 10.378], [10.714, -0.936, 10.397], [10.249, -9.749, 10.716], [8.78, -7.102, 10.781], [7.333, -4.501, 10.757], [5.91, -1.876, 10.759], [5.871, -0.176, 11.133], [10.207, -8.053, 11.078], [8.764, -5.41, 11.073], [7.325, -2.81, 11.065], [1.177, -1.104, 11.307], [5.544, -8.913, 11.297], [4.11, -6.289, 11.306], [2.668, -3.669, 11.264], [13.137, -9.854, 11.52], [11.673, -7.226, 11.615], [10.248, -4.578, 11.407], [8.802, -1.992, 11.437], [13.196, -8.112, 11.691], [11.713, -5.467, 11.624], [10.279, -2.869, 11.564], [8.839, -0.284, 11.663], [4.041, -1.215, 12.154], [8.289, -9.247, 12.004], [7.078, -6.397, 12.416], [5.627, -3.724, 12.492], [14.652, -7.336, 12.177], [13.234, -4.654, 11.964], [11.726, -2.106, 12.169], [16.124, -9.976, 12.141], [16.089, -8.238, 12.434], [14.627, -5.632, 12.519], [13.151, -3.033, 12.465], [11.74, -0.418, 12.561], [11.976, -8.894, 13.34], [9.728, -7.51, 13.171], [8.462, -3.909, 12.789], [6.956, -1.31, 12.832], [2.151, -2.25, 13.107], [6.535, -10.099, 13.162], [5.111, -7.445, 13.122], [3.63, -4.834, 13.092], [2.243, -0.552, 13.307], [6.629, -8.355, 13.23], [5.139, -5.724, 13.256], [3.635, -3.112, 13.209], [14.487, -9.412, 13.363], [12.718, -6.021, 13.422], [11.16, -3.958, 13.309], [9.898, -1.488, 13.307], [18.448, -17.601, 15.49], [21.273, -18.424, 15.191], [17.044, -12.723, 15.335], [18.196, -8.934, 15.117], [19.65, -13.767, 15.033], [21.065, -9.782, 15.056], [22.525, -14.659, 15.097], [23.753, -10.819, 15.126], [25.278, -15.539, 14.974], [14.08, -11.72, 15.263], [28.101, -16.449, 15.195], [13.378, -9.373, 15.289], [16.105, -10.416, 15.157], [17.708, -15.183, 15.311], [19.037, -11.243, 15.004], [20.426, -16.114, 15.017], [21.653, -12.248, 14.82], [23.276, -17.05, 15.107], [24.586, -13.118, 14.859], [26.107, -17.903, 14.822], [15.015, -14.058, 14.981], [28.84, -18.914, 15.166], [11.977, -8.941, 17.194], [14.836, -9.877, 17.154], [16.273, -14.618, 17.151], [17.619, -10.807, 17.094], [19.15, -15.602, 17.146], [20.377, -11.775, 17.039], [21.878, -16.528, 17.074], [23.141, -12.73, 17.018], [24.682, -17.49, 17.049], [25.911, -13.677, 17.046], [27.393, -18.424, 17.082], [19.901, -17.998, 17.192], [22.659, -18.926, 17.108], [18.4, -13.218, 17.136], [19.639, -9.381, 17.064], [21.133, -14.152, 17.037], [22.368, -10.353, 17.07], [23.908, -15.1, 17.043], [25.142, -11.298, 17.138], [26.65, -16.034, 17.061], [15.544, -12.255, 17.149], [17.0, -17.011, 17.194], [18.448, -17.495, 19.07], [21.229, -18.449, 19.07], [16.95, -12.728, 19.07], [18.234, -8.914, 19.07], [19.731, -13.681, 19.07], [21.015, -9.867, 19.07], [22.513, -14.635, 19.07], [23.797, -10.821, 19.07], [25.294, -15.588, 19.07], [14.168, -11.774, 19.07], [28.076, -16.542, 19.07], [13.42, -9.391, 19.07], [16.201, -10.344, 19.07], [17.699, -15.112, 19.07], [18.982, -11.298, 19.07], [20.48, -16.065, 19.07], [21.764, -12.251, 19.07], [23.262, -17.018, 19.07], [24.545, -13.205, 19.07], [26.043, -17.972, 19.07], [14.917, -14.158, 19.07], [28.825, -18.926, 19.07], [12.029, -8.914, 21.063], [14.81, -9.867, 21.063], [16.308, -14.635, 21.063], [17.592, -10.821, 21.063], [19.09, -15.588, 21.063], [20.373, -11.774, 21.063], [21.871, -16.542, 21.063], [23.155, -12.728, 21.063], [24.652, -17.495, 21.063], [25.936, -13.681, 21.063], [27.434, -18.449, 21.063], [19.838, -17.972, 21.063], [22.62, -18.926, 21.063], [18.341, -13.204, 21.063], [19.624, -9.391, 21.063], [21.122, -14.158, 21.063], [22.406, -10.344, 21.063], [23.904, -15.112, 21.063], [25.187, -11.298, 21.063], [26.685, -16.065, 21.063], [15.559, -12.251, 21.063], [17.057, -17.018, 21.063]]}, "structure_relaxed_by_DFT": {"cell_angstrom": [[5.777, -10.488, 0.0], [12.41, 0.0, 0.0], [0.0, 0.0, 26.563]], "elements": ["B", "B", "B", "B", "B", "B", "B", "B", "Al", "Al", "Al", "Al", "B", "B", "B", "B", "B", "B", "B", "B", "Al", "Al", "Al", "Al", "B", "B", "B", "B", "B", "B", "B", "B", "Al", "Al", "Al", "Al", "B", "B", "B", "B", "B", "B", "B", "B", "Al", "Al", "Al", "Al", "B", "B", "B", "B", "B", "B", "B", "B", "Al", "Al", "Al", "Al", "B", "B", "B", "B", "B", "B", "B", "B", "Al", "Al", "Al", "Al", "B", "B", "B", "B", "B", "B", "B", "B", "Al", "Al", "Al", "Al", "B", "B", "B", "B", "B", "B", "B", "B", "Al", "Al", "Al", "Al", "B", "B", "B", "B", "B", "B", "B", "B", "Al", "Al", "Al", "Al", "B", "B", "B", "B", "B", "B", "B", "B", "Al", "Al", "Al", "Al", "B", "B", "B", "B", "B", "B", "B", "B", "Al", "Al", "Al", "Al", "Al", "Al", "Al", "Al", "Al", "Al", "Al", "Al", "Al", "Al", "Al", "Co", "Co", "Co", "Co", "Co", "Co", "Co", "Co", "Co", "Co", "Co", "Al", "Al", "Al", "Al", "Al", "Al", "Al", "Al", "Al", "Al", "Al", "Co", "Co", "Co", "Co", "Co", "Co", "Co", "Co", "Co", "Co", "Co", "Al", "Al", "Al", "Al", "Al", "Al", "Al", "Al", "Al", "Al", "Al", "Co", "Co", "Co", "Co", "Co", "Co", "Co", "Co", "Co", "Co", "Co", "Al", "Al", "Al", "Al", "Al", "Al", "Al", "Al", "Al", "Al", "Al", "Co", "Co", "Co", "Co", "Co", "Co", "Co", "Co", "Co", "Co", "Co"], "positions_angstrom": [[14.884, -8.887, 5.5], [13.44, -6.265, 5.5], [11.996, -3.642, 5.5], [10.552, -1.02, 5.5], [14.822, -7.213, 5.593], [13.378, -4.591, 5.593], [11.933, -1.969, 5.593], [16.266, -9.835, 5.593], [5.706, -0.274, 5.824], [10.038, -8.14, 5.824], [8.594, -5.518, 5.824], [7.15, -2.896, 5.824], [1.026, -1.142, 6.111], [5.359, -9.008, 6.111], [3.915, -6.386, 6.111], [2.471, -3.764, 6.111], [2.433, -2.076, 6.35], [6.766, -9.943, 6.35], [5.321, -7.32, 6.35], [3.877, -4.698, 6.35], [12.947, -8.245, 6.282], [11.503, -5.623, 6.282], [10.059, -3.001, 6.282], [8.615, -0.379, 6.282], [3.913, -1.261, 6.819], [8.246, -9.128, 6.819], [6.802, -6.506, 6.819], [5.358, -3.884, 6.819], [9.671, -10.052, 7.11], [8.226, -7.43, 7.11], [6.782, -4.808, 7.11], [5.338, -2.186, 7.11], [15.938, -8.308, 7.319], [14.494, -5.686, 7.319], [13.049, -3.064, 7.319], [11.605, -0.442, 7.319], [11.137, -9.246, 7.637], [9.692, -6.624, 7.637], [8.248, -4.002, 7.637], [6.804, -1.379, 7.637], [12.573, -10.163, 7.9], [11.129, -7.541, 7.9], [9.684, -4.919, 7.9], [8.24, -2.297, 7.9], [2.075, -0.565, 8.029], [6.408, -8.431, 8.029], [4.964, -5.809, 8.029], [3.52, -3.187, 8.029], [14.021, -9.366, 8.394], [12.577, -6.744, 8.394], [11.133, -4.122, 8.394], [9.688, -1.499, 8.394], [14.004, -7.666, 8.673], [12.56, -5.044, 8.673], [11.116, -2.422, 8.673], [15.449, -10.288, 8.673], [4.921, -0.707, 8.899], [9.254, -8.573, 8.899], [7.81, -5.951, 8.899], [6.365, -3.329, 8.899], [15.458, -6.865, 9.158], [14.014, -4.242, 9.158], [12.57, -1.62, 9.158], [16.903, -9.487, 9.158], [1.605, -2.534, 9.417], [5.937, -10.4, 9.417], [4.493, -7.778, 9.417], [3.049, -5.156, 9.417], [12.139, -8.678, 9.71], [10.675, -6.085, 9.692], [9.255, -3.458, 9.634], [7.801, -0.822, 9.654], [3.051, -1.745, 9.95], [7.379, -9.616, 9.944], [5.936, -6.983, 9.938], [4.488, -4.358, 9.963], [3.048, -0.044, 10.184], [7.376, -7.894, 10.209], [5.934, -5.274, 10.201], [4.494, -2.65, 10.202], [15.062, -8.774, 10.385], [13.615, -6.173, 10.386], [12.176, -3.548, 10.358], [10.734, -0.922, 10.374], [10.254, -9.743, 10.753], [8.805, -7.098, 10.755], [7.36, -4.49, 10.736], [5.933, -1.857, 10.74], [5.896, -0.157, 11.111], [10.239, -8.044, 11.037], [8.797, -5.404, 11.027], [7.357, -2.789, 11.01], [1.193, -1.095, 11.292], [5.553, -8.888, 11.303], [4.122, -6.271, 11.296], [2.695, -3.644, 11.274], [13.171, -9.824, 11.468], [11.703, -7.207, 11.535], [10.264, -4.577, 11.395], [8.827, -1.981, 11.407], [13.204, -8.088, 11.688], [11.729, -5.468, 11.602], [10.299, -2.864, 11.547], [8.855, -0.261, 11.621], [4.108, -1.173, 12.241], [8.317, -9.22, 12.022], [7.063, -6.395, 12.333], [5.65, -3.724, 12.462], [14.667, -7.309, 12.169], [13.231, -4.64, 11.995], [11.734, -2.092, 12.155], [16.122, -9.958, 12.13], [16.083, -8.23, 12.42], [14.637, -5.598, 12.522], [13.153, -3.013, 12.463], [11.738, -0.396, 12.527], [11.896, -8.978, 13.26], [9.779, -7.347, 13.083], [8.462, -3.892, 12.797], [6.968, -1.309, 12.83], [2.152, -2.211, 13.102], [6.52, -10.074, 13.152], [5.113, -7.434, 13.096], [3.638, -4.826, 13.12], [2.238, -0.517, 13.302], [6.614, -8.332, 13.222], [5.137, -5.723, 13.245], [3.648, -3.094, 13.227], [14.462, -9.403, 13.337], [12.75, -6.147, 13.351], [11.184, -4.001, 13.313], [9.907, -1.492, 13.298], [18.457, -17.597, 15.486], [21.27, -18.429, 15.167], [17.088, -12.731, 15.31], [18.219, -8.954, 15.102], [19.666, -13.784, 15.014], [21.09, -9.761, 15.024], [22.521, -14.651, 15.102], [23.751, -10.822, 15.116], [25.256, -15.55, 14.93], [14.072, -11.722, 15.256], [28.109, -16.425, 15.206], [13.351, -9.376, 15.26], [16.111, -10.424, 15.107], [17.747, -15.21, 15.295], [19.1, -11.275, 14.966], [20.445, -16.13, 14.953], [21.662, -12.229, 14.81], [23.267, -17.065, 15.083], [24.553, -13.129, 14.814], [26.128, -17.891, 14.733], [15.047, -14.041, 14.988], [28.845, -18.868, 15.114], [11.974, -8.943, 17.149], [14.841, -9.881, 17.103], [16.295, -14.614, 17.109], [17.632, -10.811, 17.046], [19.171, -15.607, 17.11], [20.393, -11.775, 17.005], [21.884, -16.529, 17.035], [23.142, -12.731, 16.982], [24.694, -17.497, 17.001], [25.917, -13.676, 16.998], [27.394, -18.416, 17.03], [19.917, -18.004, 17.159], [22.669, -18.932, 17.058], [18.424, -13.215, 17.104], [19.654, -9.385, 17.027], [21.14, -14.151, 17.021], [22.366, -10.346, 17.029], [23.92, -15.106, 17.004], [25.13, -11.298, 17.099], [26.641, -16.025, 17.019], [15.562, -12.257, 17.104], [17.003, -17.016, 17.162], [18.456, -17.495, 19.025], [21.237, -18.449, 19.025], [16.958, -12.728, 19.025], [18.242, -8.914, 19.025], [19.739, -13.681, 19.025], [21.023, -9.867, 19.025], [22.521, -14.635, 19.025], [23.805, -10.821, 19.025], [25.302, -15.588, 19.025], [14.176, -11.774, 19.025], [28.084, -16.542, 19.025], [13.428, -9.391, 19.025], [16.209, -10.344, 19.025], [17.707, -15.112, 19.025], [18.99, -11.298, 19.025], [20.488, -16.065, 19.025], [21.772, -12.251, 19.025], [23.27, -17.019, 19.025], [24.553, -13.205, 19.025], [26.051, -17.972, 19.025], [14.925, -14.158, 19.025], [28.833, -18.926, 19.025], [12.037, -8.914, 21.018], [14.818, -9.868, 21.018], [16.316, -14.635, 21.018], [17.6, -10.821, 21.018], [19.098, -15.588, 21.018], [20.381, -11.774, 21.018], [21.879, -16.542, 21.018], [23.163, -12.728, 21.018], [24.66, -17.495, 21.018], [25.944, -13.681, 21.018], [27.442, -18.449, 21.018], [19.846, -17.972, 21.018], [22.628, -18.926, 21.018], [18.349, -13.205, 21.018], [19.632, -9.391, 21.018], [21.13, -14.158, 21.018], [22.414, -10.344, 21.018], [23.912, -15.112, 21.018], [25.195, -11.298, 21.018], [26.693, -16.065, 21.018], [15.567, -12.251, 21.018], [17.065, -17.019, 21.018]]}, "run_times": ["search of a film's placings with PET-MAD (220 atoms): 186 s on 16 vCPUs (AMD EPYC).", "r²SCAN+rVV10 relaxation of a slab, 5 runs (88 to 220 atoms): 51 to 689 s each on 16 vCPUs (AMD EPYC, Intel Xeon)."]}